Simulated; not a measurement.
{"formula": "Cs2WSe4", "space_group": "Pnma", "property": "infrared spectrum", "method": {"name": "r²SCAN+rVV10, from the harmonic vibrations at Γ and the Born charges, with the response to a field in r²SCAN", "program": "dft", "known_error": "In our tests of r²SCAN on 200 measured infrared and Raman lines of 41 crystals, half of the frequencies were within 1.6% and nine in ten within 7%, soft ones worst, but no intensity was compared with a measurement."}, "notes": ["By symmetry, the optical modes are 13Ag + 8B1g + 13B2g + 8B3g, seen in Raman spectra alone; 12B1u + 7B2u + 12B3u, seen in infrared spectra alone; and 8Au, seen in neither.", "Only a few kinds of bond are examined in naming a mode's motion, so it may also stretch others.", "The lines are at their harmonic, transverse frequencies. Stability away from Γ wasn't calculated. Intensities are areas, averaged over directions and for a mole of the formula as it's written. A relative one has the largest as 100, and is null where symmetry forbids the line. Brackets give the direction of the field that is absorbed. Only the main shares of the kinetic energy are given.", "The values leave out spin–orbit coupling.", "The remaining notes are on the crystal's structure and ground state.", "The gap in r²SCAN+rVV10 is typically 20 to 30% too narrow, by our tests."], "caution": "Some of these results are doubtful; see the notes after them.", "structure": {"cell": {"a": 10.355, "b": 7.457, "c": 13.093}, "sites": [["Cs", "4c", 0.041, 0.25, 0.1624], ["Cs", "4c", 0.3403, 0.25, 0.8954], ["W", "4c", 0.249, 0.25, 0.5789], ["Se", "4c", 0.2087, 0.25, 0.405], ["Se", "4c", 0.4701, 0.25, 0.6114], ["Se", "8d", 0.1555, 0.5014, 0.6509]], "relaxed_in": "r²SCAN+rVV10", "starting_structure": "a calculated one from the Open Quantum Materials Database"}, "values": {"infrared_active_lines": 31, "strongest_line_cm-1": 315, "its_intensity_km_per_mol": 154, "total_intensity_km_per_mol": 557, "highest_polar_longitudinal_frequency_cm-1": 328, "lines": [{"frequency_cm-1": 18, "symmetry": "Ag", "relative_intensity": null, "raman_active": true, "kinetic_energy": "Se 49%, Cs 35%, W 16%"}, {"frequency_cm-1": 23, "symmetry": "B1g", "relative_intensity": null, "raman_active": true, "kinetic_energy": "Se 50%, W 27%, Cs 23%", "motion": "shifts WSe₄ groups"}, {"frequency_cm-1": 24, "symmetry": "Au", "relative_intensity": null, "raman_active": false, "kinetic_energy": "Se 46%, Cs 30%, W 24%", "motion": "shifts WSe₄ groups"}, {"frequency_cm-1": 27, "symmetry": "B1u (∥ c)", "relative_intensity": 0, "raman_active": false, "kinetic_energy": "Se 39%, Cs 38%, W 23%", "motion": "shifts WSe₄ groups"}, {"frequency_cm-1": 28, "symmetry": "B2g", "relative_intensity": null, "raman_active": true, "kinetic_energy": "Se 53%, Cs 36%"}, {"frequency_cm-1": 29, "symmetry": "B3g", "relative_intensity": null, "raman_active": true, "kinetic_energy": "Se 48%, Cs 26%, W 25%", "motion": "shifts WSe₄ groups"}, {"frequency_cm-1": 33, "symmetry": "Ag", "relative_intensity": null, "raman_active": true, "kinetic_energy": "Se 41%, Cs 34%, W 25%", "motion": "shifts WSe₄ groups"}, {"frequency_cm-1": 35, "symmetry": "B3g", "relative_intensity": null, "raman_active": true, "kinetic_energy": "Se 73%, Cs 27%", "motion": "turns WSe₄ groups"}, {"frequency_cm-1": 35, "symmetry": "B2u (∥ b)", "relative_intensity": 1, "raman_active": false, "kinetic_energy": "Se 80%, Cs 19%", "motion": "turns WSe₄ groups"}, {"frequency_cm-1": 38, "symmetry": "Au", "relative_intensity": null, "raman_active": false, "kinetic_energy": "Se 60%, Cs 40%", "motion": "turns WSe₄ groups"}, {"frequency_cm-1": 39, "symmetry": "B1g", "relative_intensity": null, "raman_active": true, "kinetic_energy": "Se 65%, Cs 34%", "motion": "turns WSe₄ groups"}, {"frequency_cm-1": 41, "symmetry": "B2g", "relative_intensity": null, "raman_active": true, "kinetic_energy": "Se 39%, Cs 33%, W 28%", "motion": "shifts WSe₄ groups"}, {"frequency_cm-1": 42, "symmetry": "B3u (∥ a)", "relative_intensity": 0, "raman_active": false, "kinetic_energy": "Se 54%, Cs 31%, W 15%"}, {"frequency_cm-1": 45, "symmetry": "B2g", "relative_intensity": null, "raman_active": true, "kinetic_energy": "Cs 51%, Se 32%, W 16%"}, {"frequency_cm-1": 46, "symmetry": "B3u (∥ a)", "relative_intensity": 3, "raman_active": false, "kinetic_energy": "Cs 89%"}, {"frequency_cm-1": 46, "symmetry": "Ag", "relative_intensity": null, "raman_active": true, "kinetic_energy": "Se 51%, Cs 41%"}, {"frequency_cm-1": 48, "symmetry": "B1u (∥ c)", "relative_intensity": 0, "raman_active": false, "kinetic_energy": "Cs 75%, Se 23%"}, {"frequency_cm-1": 50, "symmetry": "B1u (∥ c)", "relative_intensity": 6, "raman_active": false, "kinetic_energy": "Se 65%, Cs 31%", "motion": "turns WSe₄ groups"}, {"frequency_cm-1": 51, "symmetry": "B1g", "relative_intensity": null, "raman_active": true, "kinetic_energy": "Cs 72%, Se 28%"}, {"frequency_cm-1": 52, "symmetry": "B2u (∥ b)", "relative_intensity": 0, "raman_active": false, "kinetic_energy": "Cs 53%, Se 47%"}, {"frequency_cm-1": 53, "symmetry": "Ag", "relative_intensity": null, "raman_active": true, "kinetic_energy": "Cs 97%"}, {"frequency_cm-1": 53, "symmetry": "B3u (∥ a)", "relative_intensity": 0, "raman_active": false, "kinetic_energy": "Se 56%, Cs 26%, W 18%"}, {"frequency_cm-1": 54, "symmetry": "Au", "relative_intensity": null, "raman_active": false, "kinetic_energy": "Se 85%", "motion": "turns WSe₄ groups"}, {"frequency_cm-1": 54, "symmetry": "B3g", "relative_intensity": null, "raman_active": true, "kinetic_energy": "Se 52%, Cs 48%"}, {"frequency_cm-1": 55, "symmetry": "Ag", "relative_intensity": null, "raman_active": true, "kinetic_energy": "Cs 52%, Se 30%, W 18%"}, {"frequency_cm-1": 55, "symmetry": "B2g", "relative_intensity": null, "raman_active": true, "kinetic_energy": "Cs 68%, Se 29%"}, {"frequency_cm-1": 57, "symmetry": "Au", "relative_intensity": null, "raman_active": false, "kinetic_energy": "Cs 65%, Se 32%"}, {"frequency_cm-1": 58, "symmetry": "B2g", "relative_intensity": null, "raman_active": true, "kinetic_energy": "Cs 55%, Se 28%, W 18%"}, {"frequency_cm-1": 59, "symmetry": "B3u (∥ a)", "relative_intensity": 4, "raman_active": false, "kinetic_energy": "Cs 91%"}, {"frequency_cm-1": 60, "symmetry": "B3g", "relative_intensity": null, "raman_active": true, "kinetic_energy": "Se 51%, Cs 45%"}, {"frequency_cm-1": 60, "symmetry": "B1u (∥ c)", "relative_intensity": 5, "raman_active": false, "kinetic_energy": "Cs 77%"}, {"frequency_cm-1": 61, "symmetry": "B1g", "relative_intensity": null, "raman_active": true, "kinetic_energy": "Se 90%", "motion": "turns WSe₄ groups"}, {"frequency_cm-1": 62, "symmetry": "B3g", "relative_intensity": null, "raman_active": true, "kinetic_energy": "Cs 50%, Se 42%"}, {"frequency_cm-1": 64, "symmetry": "B2u (∥ b)", "relative_intensity": 6, "raman_active": false, "kinetic_energy": "Se 59%, Cs 38%"}, {"frequency_cm-1": 65, "symmetry": "B3u (∥ a)", "relative_intensity": 5, "raman_active": false, "kinetic_energy": "Cs 49%, Se 48%"}, {"frequency_cm-1": 66, "symmetry": "B2u (∥ b)", "relative_intensity": 19, "raman_active": false, "kinetic_energy": "Cs 52%, Se 38%"}, {"frequency_cm-1": 67, "symmetry": "Au", "relative_intensity": null, "raman_active": false, "kinetic_energy": "Cs 49%, Se 41%"}, {"frequency_cm-1": 69, "symmetry": "B1g", "relative_intensity": null, "raman_active": true, "kinetic_energy": "Cs 59%, Se 33%"}, {"frequency_cm-1": 70, "symmetry": "B2g", "relative_intensity": null, "raman_active": true, "kinetic_energy": "Cs 83%"}, {"frequency_cm-1": 71, "symmetry": "Ag", "relative_intensity": null, "raman_active": true, "kinetic_energy": "Cs 73%, Se 15%"}, {"frequency_cm-1": 72, "symmetry": "B1u (∥ c)", "relative_intensity": 9, "raman_active": false, "kinetic_energy": "Cs 62%, Se 31%"}, {"frequency_cm-1": 76, "symmetry": "Ag", "relative_intensity": null, "raman_active": true, "kinetic_energy": "Cs 56%, Se 43%"}, {"frequency_cm-1": 79, "symmetry": "B2g", "relative_intensity": null, "raman_active": true, "kinetic_energy": "Cs 65%, Se 34%"}, {"frequency_cm-1": 80, "symmetry": "B1u (∥ c)", "relative_intensity": 5, "raman_active": false, "kinetic_energy": "Cs 78%"}, {"frequency_cm-1": 81, "symmetry": "B3u (∥ a)", "relative_intensity": 15, "raman_active": false, "kinetic_energy": "Cs 70%, W 15%"}, {"frequency_cm-1": 106, "symmetry": "Au", "relative_intensity": null, "raman_active": false, "kinetic_energy": "Se 98%", "motion": "bends WSe₄ groups"}, {"frequency_cm-1": 107, "symmetry": "B2u (∥ b)", "relative_intensity": 0, "raman_active": false, "kinetic_energy": "Se 98%", "motion": "bends WSe₄ groups"}, {"frequency_cm-1": 107, "symmetry": "B1g", "relative_intensity": null, "raman_active": true, "kinetic_energy": "Se 96%", "motion": "bends WSe₄ groups"}, {"frequency_cm-1": 108, "symmetry": "B3g", "relative_intensity": null, "raman_active": true, "kinetic_energy": "Se 96%", "motion": "bends WSe₄ groups"}, {"frequency_cm-1": 109, "symmetry": "B3u (∥ a)", "relative_intensity": 0, "raman_active": false, "kinetic_energy": "Se 94%", "motion": "bends WSe₄ groups"}, {"frequency_cm-1": 109, "symmetry": "B1u (∥ c)", "relative_intensity": 0, "raman_active": false, "kinetic_energy": "Se 97%", "motion": "bends WSe₄ groups"}, {"frequency_cm-1": 111, "symmetry": "B2g", "relative_intensity": null, "raman_active": true, "kinetic_energy": "Se 91%", "motion": "bends WSe₄ groups"}, {"frequency_cm-1": 111, "symmetry": "Ag", "relative_intensity": null, "raman_active": true, "kinetic_energy": "Se 88%", "motion": "bends WSe₄ groups"}, {"frequency_cm-1": 116, "symmetry": "B1g", "relative_intensity": null, "raman_active": true, "kinetic_energy": "Se 78%, W 22%", "motion": "bends WSe₄ groups"}, {"frequency_cm-1": 116, "symmetry": "B2u (∥ b)", "relative_intensity": 0, "raman_active": false, "kinetic_energy": "Se 78%, W 21%", "motion": "bends WSe₄ groups"}, {"frequency_cm-1": 116, "symmetry": "Ag", "relative_intensity": null, "raman_active": true, "kinetic_energy": "Se 78%, W 21%", "motion": "bends WSe₄ groups"}, {"frequency_cm-1": 116, "symmetry": "Au", "relative_intensity": null, "raman_active": false, "kinetic_energy": "Se 78%, W 20%", "motion": "bends WSe₄ groups"}, {"frequency_cm-1": 116, "symmetry": "B2g", "relative_intensity": null, "raman_active": true, "kinetic_energy": "Se 78%, W 22%", "motion": "bends WSe₄ groups"}, {"frequency_cm-1": 117, "symmetry": "B1u (∥ c)", "relative_intensity": 0, "raman_active": false, "kinetic_energy": "Se 77%, W 22%", "motion": "bends WSe₄ groups"}, {"frequency_cm-1": 117, "symmetry": "B3g", "relative_intensity": null, "raman_active": true, "kinetic_energy": "Se 78%, W 21%", "motion": "bends WSe₄ groups"}, {"frequency_cm-1": 117, "symmetry": "B3u (∥ a)", "relative_intensity": 0, "raman_active": false, "kinetic_energy": "Se 76%, W 23%", "motion": "bends WSe₄ groups"}, {"frequency_cm-1": 121, "symmetry": "B2g", "relative_intensity": null, "raman_active": true, "kinetic_energy": "Se 82%, W 17%", "motion": "bends WSe₄ groups"}, {"frequency_cm-1": 121, "symmetry": "Ag", "relative_intensity": null, "raman_active": true, "kinetic_energy": "Se 84%, W 15%", "motion": "bends WSe₄ groups"}, {"frequency_cm-1": 121, "symmetry": "B3u (∥ a)", "relative_intensity": 0, "raman_active": false, "kinetic_energy": "Se 83%", "motion": "bends WSe₄ groups"}, {"frequency_cm-1": 122, "symmetry": "B1u (∥ c)", "relative_intensity": 0, "raman_active": false, "kinetic_energy": "Se 81%, W 16%", "motion": "bends WSe₄ groups"}, {"frequency_cm-1": 285, "symmetry": "B2g", "relative_intensity": null, "raman_active": true, "kinetic_energy": "Se 99%", "motion": "stretches W–Se symmetrically"}, {"frequency_cm-1": 286, "symmetry": "B3u (∥ a)", "relative_intensity": 4, "raman_active": false, "kinetic_energy": "Se 98%", "motion": "stretches W–Se symmetrically"}, {"frequency_cm-1": 286, "symmetry": "B1u (∥ c)", "relative_intensity": 0, "raman_active": false, "kinetic_energy": "Se 99%", "motion": "stretches W–Se symmetrically"}, {"frequency_cm-1": 286, "symmetry": "Ag", "relative_intensity": null, "raman_active": true, "kinetic_energy": "Se 99%", "motion": "stretches W–Se symmetrically"}, {"frequency_cm-1": 311, "symmetry": "B3u (∥ a)", "relative_intensity": 89, "raman_active": false, "kinetic_energy": "Se 60%, W 40%", "motion": "stretches W–Se antisymmetrically"}, {"frequency_cm-1": 312, "symmetry": "Ag", "relative_intensity": null, "raman_active": true, "kinetic_energy": "Se 59%, W 41%", "motion": "stretches W–Se antisymmetrically"}, {"frequency_cm-1": 314, "symmetry": "B1g", "relative_intensity": null, "raman_active": true, "kinetic_energy": "Se 60%, W 40%", "motion": "stretches W–Se antisymmetrically"}, {"frequency_cm-1": 314, "symmetry": "B2g", "relative_intensity": null, "raman_active": true, "kinetic_energy": "Se 60%, W 40%", "motion": "stretches W–Se antisymmetrically"}, {"frequency_cm-1": 315, "symmetry": "B2u (∥ b)", "relative_intensity": 100, "raman_active": false, "kinetic_energy": "Se 60%, W 40%", "motion": "stretches W–Se antisymmetrically"}, {"frequency_cm-1": 316, "symmetry": "B1u (∥ c)", "relative_intensity": 27, "raman_active": false, "kinetic_energy": "Se 60%, W 40%", "motion": "stretches W–Se antisymmetrically"}, {"frequency_cm-1": 316, "symmetry": "Ag", "relative_intensity": null, "raman_active": true, "kinetic_energy": "Se 60%, W 40%", "motion": "stretches W–Se antisymmetrically"}, {"frequency_cm-1": 317, "symmetry": "B3g", "relative_intensity": null, "raman_active": true, "kinetic_energy": "Se 60%, W 40%", "motion": "stretches W–Se antisymmetrically"}, {"frequency_cm-1": 317, "symmetry": "Au", "relative_intensity": null, "raman_active": false, "kinetic_energy": "Se 60%, W 40%", "motion": "stretches W–Se antisymmetrically"}, {"frequency_cm-1": 319, "symmetry": "B1u (∥ c)", "relative_intensity": 59, "raman_active": false, "kinetic_energy": "Se 60%, W 39%", "motion": "stretches W–Se antisymmetrically"}, {"frequency_cm-1": 322, "symmetry": "B2g", "relative_intensity": null, "raman_active": true, "kinetic_energy": "Se 61%, W 39%", "motion": "stretches W–Se antisymmetrically"}, {"frequency_cm-1": 328, "symmetry": "B3u (∥ a)", "relative_intensity": 0, "raman_active": false, "kinetic_energy": "Se 61%, W 39%", "motion": "stretches W–Se antisymmetrically"}]}, "ground_state": {"method": "r²SCAN+rVV10", "program": "dft", "energy_above_hull_meV_per_atom": 0, "magnetic_order": "none"}, "notes_on_the_results": {"notes": ["The second strongest line, at 311 cm⁻¹, is 89% as strong as the strongest, so a small error could make them change places.", "The Born charges, as means over directions and each element's atoms, are 1.35 for Cs, 2.17 for W and −1.22 for Se. A line's dipole needn't follow from the mean Born charges, since their principal values run from −2.78 to −0.39 for Se.", "The lowest vibration at Γ, at 18 cm⁻¹, is too near zero to tell whether the crystal would distort."]}, "run_times": {"this_property": ["r²SCAN+rVV10 finite-difference Γ-point phonons with their ground state (28 atoms, 16 k-points): 14 s on one H100 GPU.", "r²SCAN DFPT permittivity and Born charges with their ground state (28 atoms, 16 k-points, further k-points of its own for the field's response): 3.7 min on 16 vCPUs (Intel Xeon).", "Together these used 60 vCPU-minutes and 14 s of an H100."]}}